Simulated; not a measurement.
{"material": "amorphous Ti₆₈Nb₁₈Al₁₄ oxide", "nominal_atomic_percent": {"Al": 4.64, "Nb": 5.96, "O": 66.89, "Ti": 22.52}, "how_its_cells_were_made": "The learned potential PET-MAD-S 1.6 cooled 6 melts of about 98 atoms (starting temperature 3000 to 3300 K) at 67 to 73 K/ps, with its pressure corrected to DFT's, to 45% of their starting temperature, and then to 300 K in a few ps. VASP, in r²SCAN+rVV10 without spin, then relaxed each glass's atoms and volume at 0 K. Springs kept the hot anions from pairing. So fast a quench leaves more disorder than a real glass has, and the composition may really crystallise or unmix.", "cell": "Number 5 of 6. One cell's values scatter about the glass's.", "atoms_in_the_cell": {"Al": 5, "Nb": 5, "O": 66, "Ti": 23}, "structure": {"method": "A learned potential's quench, last relaxed in r²SCAN+rVV10 by our DFT code.", "cubic_cell_side_angstrom": 10.37, "positions_angstrom": {"Al": [[3.87, 4.3, 8.03], [2.48, 2.81, 5.47], [5.09, 0.65, 5.19], [8.18, 0.28, 5.48], [6.83, 0.36, 7.93]], "Nb": [[2.97, 5.57, 4.03], [3.22, 8.53, 6.18], [7.31, 5.29, 7.55], [0.79, 2.12, 0.06], [0.29, 8.24, 3.75]], "O": [[7.89, 10.0, 1.06], [3.85, 3.97, 4.95], [7.18, 9.15, 8.7], [0.85, 1.8, 5.9], [10.2, 9.12, 7.91], [0.22, 5.78, 9.12], [2.05, 1.13, 9.13], [2.61, 4.58, 2.45], [6.94, 6.89, 0.81], [9.84, 9.61, 5.19], [7.25, 5.56, 5.75], [9.28, 4.56, 4.0], [9.41, 2.7, 0.56], [3.03, 6.81, 5.55], [8.83, 1.97, 4.9], [7.49, 10.18, 3.9], [0.93, 8.16, 1.79], [7.19, 1.49, 9.27], [7.02, 6.64, 3.34], [1.16, 6.53, 3.8], [2.39, 1.65, 3.92], [2.59, 5.62, 8.08], [4.94, 5.93, 4.04], [3.49, 7.29, 2.77], [3.98, 7.9, 7.81], [6.45, 3.24, 4.49], [7.92, 3.45, 7.57], [5.23, 0.58, 0.95], [0.16, 0.17, 10.3], [4.06, 2.72, 1.06], [5.96, 8.74, 2.75], [7.69, 8.68, 5.87], [10.22, 2.78, 8.55], [8.72, 0.83, 7.18], [4.62, 9.29, 5.35], [1.57, 4.38, 4.89], [1.84, 3.75, 9.97], [4.32, 2.75, 8.81], [8.05, 4.95, 9.58], [9.97, 5.74, 1.48], [5.01, 5.29, 1.53], [8.97, 8.27, 2.67], [6.27, 6.43, 8.81], [3.01, 10.0, 1.81], [4.97, 0.99, 3.46], [9.21, 7.07, 4.59], [7.43, 1.83, 2.36], [2.38, 9.92, 7.31], [3.82, 1.53, 6.05], [6.44, 3.4, 0.04], [4.99, 0.49, 8.48], [10.18, 4.44, 6.7], [7.63, 4.43, 2.17], [1.71, 1.91, 1.56], [2.53, 3.28, 7.27], [2.02, 8.35, 9.7], [4.38, 5.15, 9.61], [5.37, 4.65, 7.1], [0.5, 7.07, 6.28], [2.33, 6.25, 0.46], [1.85, 9.24, 4.6], [8.48, 6.9, 7.81], [6.51, 0.71, 6.2], [0.14, 10.31, 2.88], [4.4, 7.77, 0.39], [9.4, 8.02, 10.33]], "Ti": [[5.44, 1.85, 10.02], [0.96, 0.56, 4.4], [5.61, 4.65, 5.18], [3.52, 1.3, 2.25], [8.6, 5.76, 2.72], [0.1, 5.48, 5.21], [8.22, 3.1, 9.57], [6.22, 5.3, 0.08], [3.49, 6.96, 9.27], [7.95, 3.05, 3.52], [9.54, 9.49, 1.2], [2.86, 8.26, 1.36], [6.52, 0.23, 2.26], [7.67, 7.68, 9.45], [1.22, 9.75, 8.84], [1.04, 4.48, 8.24], [3.46, 1.33, 7.87], [9.56, 2.37, 6.74], [9.43, 8.11, 6.63], [5.43, 7.01, 2.33], [0.46, 6.7, 0.31], [3.31, 4.43, 0.82], [7.55, 8.3, 4.05]]}}, "density": {"method": "The volume that VASP's r²SCAN+rVV10 gave after the learned potential's quench.", "known_error": "It was 4% from the measured density (root mean square) in 45 oxide glasses and dense films.", "g_per_cm3": 4.1}, "thermal_conductivity": {"method": "Calculated by the harmonic theory of Allen and Feldman, in r²SCAN+rVV10 without spin, by our plane-wave PAW DFT code. That relaxed the cell's atoms again at its volume, to 0.003 eV/Å, and found its force constants by perturbation theory, at 500 eV and Γ. They were interpolated to 4×4×4 wavevectors, with the long-ranged forces of the Born charges. A mode's diffusivity sums its couplings to the others by the heat flux, and we gave that sum's delta function a Gaussian's standard deviation of 1.3 meV, which is four spacings of the lower half of the modes. The modes have Bose–Einstein statistics, and the structure is frozen at every temperature. Anharmonicity, the long free paths of sound waves, any electrons' heat and a film's interfaces are left out.", "known_error": "It usually reads low, and it failed its check on films. For about 55 bulk oxide glasses at room temperature, it gave a median 0.8 of the measured value, and 0.65 to 1.1 for eight in ten. About a quarter of those were measured as diffusivities, which we multiplied by our own heat capacities. For 19 oxide and nitride films the median was 0.8 too, but that range was 0.5 to 1.6, and it predicted the changes between one laboratory's films no better than assuming none. In–Zn and In–Ga–Zn oxides read 0.45 to 0.75, and no oxide of Hf or Zr could be checked. Other temperatures are nearly unchecked, and the cold values can be much lower still, as Si₃N₄'s was at 100 K.", "cautions": ["Some of these results are doubtful; see the notes after them."], "at_300_k_w_per_m_k": 1.16, "along_x_y_and_z_at_300_k_w_per_m_k": [1.17, 1.15, 1.17], "by_temperature_w_per_m_k": {"100 K": 0.507, "150 K": 0.751, "200 K": 0.933, "250 K": 1.07, "300 K": 1.16, "400 K": 1.29, "500 K": 1.36, "600 K": 1.4}, "notes_on_the_results": {"cautions": ["In this cell, halving or doubling the Gaussian changes the value at 100 K by 10%."]}}, "dielectric_response": {"method": "Perturbation theory in r²SCAN+rVV10 by our DFT code, on a shifted 2×2×2 mesh, with the ions' part from the harmonic modes at Γ. One soft mode can dominate that part in a cell.", "known_error": "These weren't themselves checked against measurements. In 356 oxide cells both constants were a median 2% above those of a method in VASP, whose static constant erred by about 25% against measured oxides. That one was 1.6 to 1.8 times too high for five of nine films with much La or Zr, and only 0.4 to 0.6 of the four highest measured constants, those of Nb₂O₅, SrTa₂O₆, LaLuO₃ and a bismuth borate.", "electronic_dielectric_constant": 5.22, "static_dielectric_constant": 27.3, "mean_born_charges_e": {"Al": 3.45, "Nb": 6.05, "O": -2.52, "Ti": 5.17}}, "run_times": ["r²SCAN+rVV10 relaxation, perturbation theory with a field and Allen–Feldman sums in our DFT code (99 atoms): 432 s on 16 vCPUs (AMD EPYC)."]}